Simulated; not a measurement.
{"formula": "CrNi14Ga", "space_group": "P4/mmm", "property": "plasma frequency and Fermi velocity", "method": {"name": "r²SCAN", "program": "The DFT code and BoltzTraP2 26.3.1", "known_error": "In our tests on 28 metals, its plasma frequencies missed the measured ones by 13% in the median and were mostly too high, most of all in the magnets Fe and FeSn, at 1.7 and 2.6 times the measured."}, "notes": ["BoltzTraP2 interpolated the bands from 1869 irreducible k-points. The sums over the Fermi surface are at 300 K, without spin–orbit coupling. The plasma frequency is Drude's, unscreened. All electrons are taken to have one mean free path λ, which isn't calculated. Correlations that make electrons heavier are left out.", "These are the figures of the magnetic order that is given, and can change much with that order.", "The remaining notes are on the crystal's structure and ground state.", "r²SCAN puts the magnetic metals Cr, Fe and Co too low in energy beside many of their compounds, so one that has been made can seem unstable, most of all where that element is among its competing phases.", "r²SCAN can give a metal moments that are too large, or that the real one lacks, and can choose the wrong order."], "values": {"plasma_frequency_eV": 3.98, "rms_fermi_velocity_1e5_m_per_s": 2.73, "resistivity_times_mean_free_path_1e-16_ohm_m2": 10.8, "lowest_plasma_frequency_eV": 3.35, "highest_plasma_frequency_eV": 4.26, "resistivity_times_mean_free_path_along_best_axis_1e-16_ohm_m2": 9.77, "resistivity_times_mean_free_path_along_worst_axis_1e-16_ohm_m2": 13.7, "spin_polarisation_of_current_percent": 20}, "structure": {"cell": {"a": 4.96, "c": 7.034}, "sites": [["Cr", "1a", 0, 0, 0], ["Ni", "1b", 0, 0, 0.5], ["Ni", "1d", 0.5, 0.5, 0.5], ["Ni", "2e", 0, 0.5, 0.5], ["Ni", "2f", 0, 0.5, 0], ["Ni", "8r", 0.2493, 0.2493, 0.2551], ["Ga", "1c", 0.5, 0.5, 0]], "relaxed_in": "r²SCAN", "starting_structure": "a calculated one from the Alexandria database"}, "ground_state": {"method": "r²SCAN", "program": "dft", "energy_above_hull_meV_per_atom": 23, "magnetic_order": "ferrimagnetic"}, "notes_on_the_results": {"notes": ["The plasma frequency is 4.26 eV in the ab plane and 3.35 along c, with a root mean square of 3.98.", "The resistivity times λ is 9.77 × 10⁻¹⁶ Ω m² in the ab plane and 13.7 along c, with a harmonic mean of 10.8.", "The mean plasma frequency is 3.09 eV for the majority spin and 2.51 eV for the minority spin, which add in squares. In these sums the two spins have 0.14 and 0.74 states per eV and atom, with root-mean-square velocities of 5.36 and 1.88 × 10⁵ m/s. With one relaxation time, the current's spin polarisation is 20%, in favour of the majority spin."]}, "run_times": {"this_property": ["r²SCAN single point with band energies, 22 runs (16 atoms, 1,210 k-points, spin-polarised): from 31 s (bands at 60 k-points) to 3.0 min (bands at 160 k-points) on 16 vCPUs, summing to 24 min.", "BoltzTraP2, band interpolation and Boltzmann transport, 5 runs (16 atoms): from 9 s (28 bands, 60 irreducible k-points) to 51 s (29 bands, 1,869 irreducible k-points) on 4 vCPUs (AMD EPYC), summing to 96 s.", "Together these used 6.6 vCPU-hours."]}}